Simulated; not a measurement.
{"formula": "NaBrO3", "space_group": "P2_13", "property": "relaxed structure and ground state", "method": {"name": "PBE0", "program": "dft", "in_general": "The crystal is relaxed with density functional theory in a plane-wave PAW code, using PBE0, a hybrid functional with a quarter of exact exchange, with spin. DFT starts from a learned potential's guess (PET-MAD or PET-OMat) where that lies near the starting structure, and from the starting structure too where the guess goes far. A few collinear magnetic orders are tried wherever a moment survives, and the relaxation keeps the starting symmetry unless such an order lowers it. All this is at 0 K, for perfectly ordered crystals, without zero-point energy, spin–orbit coupling, a Hubbard U or long-range dispersion forces. Here r²SCAN relaxes each crystal first and searches its magnetic orders. PBE0 then relaxes it again on a coarser k-mesh, and its energy is corrected to the usual mesh by the change that r²SCAN shows between the two. In HSE06, where we tested it, that leaves an error of about 2 meV per atom in an insulator, and up to 20 in a metal. Where both functionals give a crystal no moments and a gap of over 0.15 eV, and r²SCAN shows that the coarser mesh displaces its structure, that is corrected in the same way."}, "structure": {"cell": {"a": 6.737}, "sites": [["Na", "4a", 0.078, 0.078, 0.078], ["Br", "4a", 0.4051, 0.4051, 0.4051], ["O", "12b", 0.0046, 0.2117, 0.4045]], "relaxed_in": "PBE0", "starting_structure": "a measured one from the Crystallography Open Database", "before_relaxation": {"space_group": "P2_13", "cell": {"a": 6.707}, "sites": [["Na", "4a", 0.0775, 0.0775, 0.0775], ["Br", "4a", 0.4067, 0.4067, 0.4067], ["O", "12b", 0.0085, 0.2118, 0.4036]]}}, "values": {"volume_Å3_per_atom": 15.29, "density_g_per_cm3": 3.28, "formation_energy_eV_per_atom": -0.514, "band_gap_eV": 7.34, "least_direct_gap_eV": 7.34, "magnetic_order": "none"}, "measured": ["Measured at an unlisted temperature: a = 6.707 Å (Abrahams and Bernstein, Acta Crystallographica B 33, 3601, 1977; COD 2106225). The relaxed volume is 1.4% larger. In the measured cell, the relaxed fractional coordinates put every atom within 0.03 Å of its measured place."], "notes_on_the_results": {"notes": ["Relaxed NaBrO₃: space group P2_13, 20 atoms in the primitive cell, 15.29 Å³ per atom, 3.28 g/cm³", "Neighbours: Na has 6 O (3 at 2.43 and 3 at 2.53 Å) [NaO₆ octahedron, angles 81 to 106°]. Br has 3 O at 1.65 Å [BrO₃ trigonal pyramid]. O has 1 Br at 1.65 Å and 2 Na at 2.43 and 2.53 Å.", "Formation energy: −0.514 eV per atom, from bcc Na (space group Im-3m), solid Br₂ (space group Cmce) and O₂ molecules.", "Magnetism: no moments.", "r²SCAN had relaxed the crystal to 14.85 Å³ per atom.", "Band gap (PBE0): 7.34 eV, direct, at a point near k = (0.4, 0, 0). On this structure r²SCAN's gap is 5.41 eV, and direct. Here k is in the reciprocal axes of the conventional cell."]}, "run_times": {"this_calculation": ["r²SCAN single point, 4 runs (20 atoms): from 4 s (3×3×3 k-mesh) to 15 s (32 k-points, spin-polarised) on 4 vCPUs (AMD EPYC), summing to 33 s.", "r²SCAN relaxation (20 atoms, 32 k-points, 5 steps): 17 s on 4 vCPUs (AMD EPYC).", "PBE0 relaxation (20 atoms, 3×3×3 k-mesh, 6 steps): 86 s on 16 vCPUs (AMD EPYC).", "r²SCAN single point with band energies, 3 runs (20 atoms, 32 k-points): from 7 s (bands at 7 k-points) to 18 s (bands at 33 k-points) on 4 vCPUs (AMD EPYC), summing to 34 s.", "PBE0 single point with band energies (20 atoms, 3×3×3 k-mesh, bands at 2 k-points): 27 s on 16 vCPUs (AMD EPYC).", "Together these used 36 vCPU-minutes."]}}